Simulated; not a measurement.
{"formula": "Sr2Zn2As3", "space_group": "C2/m", "property": "Raman spectrum", "method": {"name": "harmonic modes at Γ, from force constants, Born charges and Raman tensors by perturbation theory in r²SCAN, with Placzek's formula for a powder's areas at 532 nm and 300 K, off resonance", "program": "The DFT code, with our own scripts for the modes, their symmetries and their areas", "known_error": "In our tests on 40 insulators, half of 110 measured Raman lines were met within 1.4%, and nine in ten within 7%."}, "notes": ["Strongest means of largest area. Widths aren't calculated, and a narrow line may stand taller.", "Only a few kinds of bond are examined in naming a mode's motion, so it may also stretch others."], "caution": "Some of these results are doubtful; see the notes after them.", "values": {"lines_allowed_by_symmetry": 21, "strongest_line_cm-1": null, "strongest_line_percent_of_area": null, "strongest_line_efficiency_1e-9_per_cm_per_sr": null, "total_efficiency_1e-9_per_cm_per_sr": null, "lines": [{"frequency_cm-1": 63, "symmetry": "Bg", "area_percent_of_strongest": null, "kinetic_energy_and_motion": "As 53%, Sr 29%, Zn 19%"}, {"frequency_cm-1": 63, "symmetry": "Ag", "area_percent_of_strongest": null, "kinetic_energy_and_motion": "Zn 55%, As 35%"}, {"frequency_cm-1": 65, "symmetry": "Bg", "area_percent_of_strongest": null, "kinetic_energy_and_motion": "Zn 43%, As 41%, Sr 16%"}, {"frequency_cm-1": 83, "symmetry": "Ag", "area_percent_of_strongest": null, "kinetic_energy_and_motion": "Sr 38%, Zn 37%, As 25%"}, {"frequency_cm-1": 83, "symmetry": "Bg", "area_percent_of_strongest": null, "kinetic_energy_and_motion": "As 62%, Zn 35%"}, {"frequency_cm-1": 92, "symmetry": "Ag", "area_percent_of_strongest": null, "kinetic_energy_and_motion": "Sr 41%, As 31%, Zn 28%"}, {"frequency_cm-1": 96, "symmetry": "Ag", "area_percent_of_strongest": null, "kinetic_energy_and_motion": "Sr 76%"}, {"frequency_cm-1": 106, "symmetry": "Bg", "area_percent_of_strongest": null, "kinetic_energy_and_motion": "Sr 81%"}, {"frequency_cm-1": 108, "symmetry": "Ag", "area_percent_of_strongest": null, "kinetic_energy_and_motion": "Zn 59%, As 26%, Sr 15%"}, {"frequency_cm-1": 118, "symmetry": "Bg", "area_percent_of_strongest": null, "kinetic_energy_and_motion": "Sr 65%, As 22%"}, {"frequency_cm-1": 124, "symmetry": "Ag", "area_percent_of_strongest": null, "kinetic_energy_and_motion": "Zn 47%, Sr 27%, As 26%"}, {"frequency_cm-1": 131, "symmetry": "Ag", "area_percent_of_strongest": null, "kinetic_energy_and_motion": "Sr 74%, As 22%"}, {"frequency_cm-1": 146, "symmetry": "Ag", "area_percent_of_strongest": null, "kinetic_energy_and_motion": "Sr 63%, As 23%"}, {"frequency_cm-1": 154, "symmetry": "Ag", "area_percent_of_strongest": null, "kinetic_energy_and_motion": "As 54%, Zn 33%; stretches Zn–As"}, {"frequency_cm-1": 172, "symmetry": "Ag", "area_percent_of_strongest": null, "kinetic_energy_and_motion": "As 67%, Sr 19%; stretches Zn–As"}, {"frequency_cm-1": 173, "symmetry": "Bg", "area_percent_of_strongest": null, "kinetic_energy_and_motion": "As 60%, Zn 37%; stretches Zn–As"}, {"frequency_cm-1": 187, "symmetry": "Ag", "area_percent_of_strongest": null, "kinetic_energy_and_motion": "As 74%, Zn 18%; stretches Zn–As"}, {"frequency_cm-1": 190, "symmetry": "Bg", "area_percent_of_strongest": null, "kinetic_energy_and_motion": "As 54%, Zn 41%; stretches Zn–As"}, {"frequency_cm-1": 200, "symmetry": "Ag", "area_percent_of_strongest": null, "kinetic_energy_and_motion": "As 60%, Zn 29%; stretches Zn–As"}, {"frequency_cm-1": 208, "symmetry": "Ag", "area_percent_of_strongest": null, "kinetic_energy_and_motion": "As 49%, Zn 49%; stretches Zn–As"}, {"frequency_cm-1": 241, "symmetry": "Ag", "area_percent_of_strongest": null, "kinetic_energy_and_motion": "As 94%; stretches As–As"}], "optical_modes_by_where_symmetry_allows_them": {"Raman": "14Ag + 7Bg", "infrared": "6Au + 12Bu"}, "mean_electronic_permittivity": 11.14}, "structure": {"cell": {"a": 16.28, "b": 4.28, "c": 11.967, "beta": 126.31}, "sites": [["Sr", "4i", 0.1069, 0, 0.4505], ["Sr", "4i", 0.2337, 0, 0.8369], ["Zn", "4i", 0.0879, 0, 0.1493], ["Zn", "4i", 0.4618, 0, 0.187], ["As", "4i", 0.109, 0, 0.9563], ["As", "4i", 0.3498, 0, 0.7059], ["As", "4i", 0.4252, 0, 0.3751]], "relaxed_in": "r²SCAN", "starting_structure": "a measured one from the Crystallography Open Database"}, "ground_state": {"method": "r²SCAN", "program": "dft", "energy_above_hull_meV_per_atom": 0, "magnetic_order": "none"}, "notes_on_the_results": {"notes": ["In r²SCAN the least direct gap is only 0.40 eV, under our limit of 0.7 eV, below which a response of third order depends strongly on the gap, and may not be converged. So the lines' areas are unsettled, and nothing that rests on them counts as a value.", "By the unsettled areas, the line of largest area, at 241 cm⁻¹ and of symmetry Ag, has an efficiency of 6890 × 10⁻⁹ per cm and steradian, and 16% of the area of all the lines. Together, they have 43478 × 10⁻⁹ per cm and steradian.", "The line at 154 cm⁻¹ is 89% as strong as the strongest, so a small error could make them change places.", "In the vibration at 241 cm⁻¹, with the largest move of an atom taken as 0.1 Å, the first-order changes of length include +0.20 Å for As–As (2.50 Å long), −0.05 to +0.02 Å for Zn–As (2.53 to 2.66 Å long, and changing most at 2.65) and −0.08 to +0.05 Å for Sr–As (3.09 to 3.31 Å long, and changing most at 3.15).", "For the three strongest lines by the unsettled areas, the sites with at least 15% of the kinetic energy are: As3 (93%) in the Ag line at 241 cm⁻¹; As3 (52%) and Zn2 (31%) in the Ag line at 154 cm⁻¹; Zn1 (37%), As2 (24%) and As1 (22%) in the Ag line at 208 cm⁻¹. An element's sites are numbered in the structure's order.", "With a least direct gap of only 0.40 eV in r²SCAN, the Raman strengths are rough, and in our test a gap of 1.2 eV gave ZnO the wrong strongest line. They grow fast as a gap narrows, so any error in the gap shows in them, and a laser of 2.33 eV that is near the real gap, or above it, gives other strengths, by resonance.", "A separate calculation of its harmonic spectrum, by frozen waves, found no imaginary mode at its own wavevectors.", "The remaining notes are on the crystal's structure and ground state.", "In r²SCAN, a gap as narrow as this crystal's is often half the real one, or less."]}, "run_times": {"this_property": ["r²SCAN DFPT Γ-point phonons, permittivity and Born charges with their ground state (14 atoms, 120 k-points, further k-points of its own for the field's response): 12 s on one H100 GPU.", "r²SCAN DFPT Raman tensors and χ⁽²⁾ with their ground state (14 atoms, 72 k-points, 400-point k-mesh for the density and further k-points of its own for the field's response): 97 min on 16 vCPUs (Intel Xeon).", "Together these used 26 vCPU-hours and 12 s of an H100."]}}